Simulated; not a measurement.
{"formula": "HgSe", "space_group": "F-43m", "property": "vacancy", "of": {"defect": "Se vacancy", "ends_as": "Hg on Se's site beside a vacancy of Hg", "charge": 0}, "method": {"name": "r²SCAN+rVV10 supercell, relaxed in a fixed cell", "program": "dft", "known_error": "In 25 pure metals the vacancy's energy was 0.3 eV from the measured one on average and up to 1.1 eV off; no alloy or metallic compound was checked, and of magnetic compounds only two oxides, whose O vacancies were 0.3 and 0.9 eV too high."}, "notes": ["It is in a supercell of 54 atoms that repeats every 13.0 Å.", "Its cell was run without spin, so no moment was looked for.", "In the compound the chemical potential of Se is at most its element's, and wherever it is lower, the vacancy costs less by as much.", "The values leave out spin–orbit coupling.", "The remaining notes are on the crystal's structure and ground state.", "A real form can lie above another if it is made at high pressure or temperature. DFT can also misrank two forms, as r²SCAN puts rutile above anatase, and hcp Co above bcc."], "caution": "The crystal's structure or ground state is in some doubt; see the notes after the results.", "values": {"formation_energy_with_its_atom_put_in_its_element_eV": 1.49, "the_same_with_no_atom_moved_eV": 2.81, "element_as": "trigonal Se (space group P3_121)", "change_of_net_moment_muB": null}, "structure": {"cell": {"a": 6.145}, "sites": [["Hg", "4a", 0, 0, 0], ["Se", "4c", 0.25, 0.25, 0.25]], "relaxed_in": "r²SCAN+rVV10", "starting_structure": "a measured one from the Crystallography Open Database"}, "ground_state": {"method": "r²SCAN+rVV10", "program": "dft", "energy_above_hull_meV_per_atom": 24, "magnetic_order": "none"}, "notes_on_the_results": {"notes": ["Relaxing moves the nearest atoms: 4 Hg by between 2.45 Å inwards and 0.53 Å outwards. One Hg atom moves into the empty site and leaves its own, so the defect is an antisite beside a vacancy of Hg. The distances that shorten by 0.4 Å or more, to under 3.6 Å, are 3 Hg–Hg from 4.34 to 3.27 Å.", "A learned potential (PET-OMat) gave DFT its first guess. It also pushed the atoms around this vacancy to look for other minima, and the lowest that it reached in that way led DFT to the form that counts. Such a search can miss a still lower one. Also relaxed: the same site from its first guess, 0.81 eV higher (its largest move is Hg's 0.68 Å and its shortest new contact is Hg–Hg at 3.24 Å). That comparison is only on the relaxation's coarser k-points.", "The remaining notes are on the crystal's structure and ground state.", "The crystal lies 24 meV per atom above another structure of this formula, one from the Materials Project in space group P3_221.", "The ground state's bands, in r²SCAN+rVV10, touch or overlap only slightly, and that functional can close a real gap."]}, "run_times": {"this_property": ["The learned potential PET-OMat, relaxations of a supercell with a vacancy (53 atoms, 1 defect position): 48 s on 16 vCPUs (AMD EPYC).", "r²SCAN+rVV10 relaxation in a fixed cell, 4 runs (2×2×2 k-mesh): from 30 s (53 atoms, 4 steps) to 53 s (54 atoms, 7 steps) on 16 vCPUs (AMD EPYC), summing to 2.9 min.", "r²SCAN+rVV10 single point, 3 runs: from 4 s (2 atoms, 6×6×6 k-mesh) to 41 s (53 atoms, 2×2×2 k-mesh) on 4 vCPUs (AMD EPYC), summing to 53 s.", "r²SCAN+rVV10 single point (53 atoms, 5×5×5 k-mesh): 1.9 min on 16 vCPUs (AMD EPYC).", "Together these used 93 vCPU-minutes.", "Its runs, timed or not, include those on the perfect crystal, but not any shared ones behind its element's energy."]}}